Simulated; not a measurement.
{"step": "AlCl3* → AlCl2* + Cl*", "face": "RuAl(100)", "about": "Part of a network of reactions for the thermal atomic layer deposition of RuAl on itself. The slab was cut from the crystal at rev-vdW-DF2's lattice (a = 2.993 Å), and is 8.8 Å thick, with its lowest 57% of atoms held and Al outermost. In rev-vdW-DF2 it had the lowest surface energy of 8 endings of 5 low-index faces that aren't polar, each in its smallest cell, at chemical potentials midway between those of the film's equilibria with its two neighbouring solids. In rev-vdW-DF2's tests of this slab with Cl, CO and an adatom, a finer k-mesh than the energies' moved an energy of adsorption by up to 0.02 eV (0.9%), a wider cell (where the site was the same) by 0.02 eV (0.9%), and more held layers by 0.02 eV (1.2%), where the percentages are of those energies' mean size.", "method": "Plane-wave PAW DFT in our DFT code. rev-vdW-DF2 made the structures and vibrations, from starts that learned potentials proposed, and r²SCAN+rVV10, optB88-vdW and RPBE are single points on those structures. optB88-vdW is close kin to rev-vdW-DF2, so their agreement shows little, and RPBE has no dispersion, so it binds large fragments too weakly. A star marks what is adsorbed. Each fragment is alone in its cell on a clean face, where a film that grows is crowded and rough. Energies are electronic, with no zero-point energy unless they say so. The slab is Al48Ru36, with its lowest 48 atoms held, in a cell of 1.07 nm² by 27.5 Å, with a dipole correction. Its k-mesh is 2×2 shifted for structures and 3×3 for energies, which are extrapolated from a Gaussian smearing of 0.2 eV. Each energy had a search for lower electronic states. rev-vdW-DF2's also tested for a magnet, and the other methods have spin only where it found one. Wavenumbers are with the slab held still, so by the reduced mass the stretch of a bond to one of its atoms is too low, by up to about half where that atom is much the lighter. Reactants and products are each at their lowest found, and apart, from runs that aren't among those timed here. For a metal complex that any cycle doses, a whole silane, H2, O2, O3 and N2O, that is only among the forms in which it lands from the gas. Free molecules and solids were relaxed in rev-vdW-DF2 too, in cells and meshes of their own, and each method has one cutoff for them and the slab. Atoms count as bonded within 1.22 times the sum of their covalent radii plus 0.1 Å, and hollows of different stacking aren't told apart.", "search": "The learned potential PET-MAD began 18 scans and 40 guesses with the bonds half made, and refined the lowest, which it also tried at 24 other places. Another learned potential climbed from 32 copies of the lowest tops. DFT tried 2 of the lowest paths, and a lower one may exist. Moves between sites and conformers are taken to be faster than the step. One calculator jumped between all these structures, which is the likely cause of any warning on its trajectory's energy.", "known_errors": ["Against 15 barriers of small molecules on Ru, Rh, Ir and NiAl, derived from measurements (three are those of functionals that match molecular beams, one of them RPBE), the mean absolute error was 0.41 eV (46% of the mean size) in rev-vdW-DF2, 0.50 (55%) in r²SCAN+rVV10, 0.35 (39%) in optB88-vdW and 0.16 (18%) in RPBE. On average rev-vdW-DF2 put the 7 from the gas 0.56 eV (77%) too low, the 5 splittings on the surface 0.29 eV (31%) too low and the 3 recombinations 0.28 eV (22%) too high. In rev-vdW-DF2, 29 differences between them of over 0.2 eV (0.87 on average) were 58% off, and 86% had the right sign. So rev-vdW-DF2 missed our pass mark (0.2 eV and 25%, with differences under 50% off and 85% right in sign). RPBE met it. Trends between faces are barely tested. No measured case had a halogen, a precursor or a large ligand, or was on Mo or a silicide.", "In all 26 whole reactions that were checked against tabulated enthalpies (of metal halides, carbonyls and RuO₄), all four methods put the way from the gaseous precursor to the film too far uphill, by a mean 1.6 to 1.9 eV a molecule (47% to 57% of the mean size). Their spread doesn't show this error, and how it's shared among the steps is unknown.", "A random 162 steps were searched again on PET-MAD alone, about three times as hard and from another seed. In rev-vdW-DF2 its top was over 0.1 eV lower (about 14% of a typical barrier) in 24, and that much higher in 11. Only 10 of the lower ones were converged saddles that lead to the products, and those were at most 0.5 eV lower.", "As a test of the program alone, VASP made r²SCAN+rVV10 single points on the same structures for 1099 steps of smaller fragments without spin. Its barriers differed from our DFT code's by a mean 0.004 eV (0.6% of their mean size), and by at most 0.03."], "outcome": "In DFT a rough band between a minimum of the reactants and one of the products showed no saddle above both, so the top is the highest minimum on it.", "top_above_the_reactants_eV": {"rev-vdW-DF2": 0.57, "r²SCAN+rVV10": 0.69, "optB88-vdW": 0.54, "RPBE": 0.51, "range": "0.18 eV, 31% of their mean size (0.15 eV without RPBE)"}, "top_above_the_free_molecule_eV": {"rev-vdW-DF2": -1.98, "r²SCAN+rVV10": -1.97, "optB88-vdW": -2.03, "RPBE": -1.16, "range": "0.87 eV, 49% of their mean size (0.06 eV without RPBE)", "signs": "agree"}, "reaction_energy_eV": {"rev-vdW-DF2": 0.51, "r²SCAN+rVV10": 0.65, "optB88-vdW": 0.47, "RPBE": 0.34, "range": "0.31 eV, 63% of their mean size (0.18 eV without RPBE)", "signs": "agree"}, "rates": {"about": "By transition-state theory, at kT/h over the highest in free energy of the top and the two sides, with no tunnelling, diffusion or count of equivalent paths. Where two fragments meet, a constant is per site, and is to be multiplied by both coverages. The adsorbate's atoms vibrate harmonically on a rigid slab, with imaginary modes and those under 50 cm⁻¹ raised to that, which understates the entropy of what is loosely bound.", "°C": [200, 300, 400], "forward": {"rev-vdW-DF2_zero_point_change_to_the_top_eV": -0.01, "rev-vdW-DF2_prefactor_over_the_top_at_300_°C_per_s": "7.6e+13", "log10_rate_constant_per_s": {"rev-vdW-DF2": [7.9, 9.0, 9.8], "r²SCAN+rVV10": [6.6, 8.0, 8.9], "optB88-vdW": [8.1, 9.2, 10.0], "RPBE": [8.5, 9.5, 10.2], "range": [1.9, 1.5, 1.3], "range_without_RPBE": [1.5, 1.2, 1.1]}}, "backward": {"rev-vdW-DF2_zero_point_change_to_the_top_eV": 0.0, "rev-vdW-DF2_prefactor_over_the_top_at_300_°C_per_s": "7.2e+12", "log10_rate_constant_per_s": {"rev-vdW-DF2": [12.2, 12.4, 12.5], "r²SCAN+rVV10": [12.4, 12.5, 12.6], "optB88-vdW": [12.0, 12.2, 12.3], "RPBE": [10.9, 11.3, 11.6], "range": [1.5, 1.2, 1.0], "range_without_RPBE": [0.4, 0.3, 0.3]}}, "from_the_gas": {"about": "Of an ideal gas that is trapped at every collision, and then either leaves or takes this step, on 15 sites a nm².", "collisions_per_site_and_s_at_10_Pa": [7000.0, 6400.0, 5900.0], "log10_chance_per_collision": {"rev-vdW-DF2": [0.0, 0.0, 0.0], "r²SCAN+rVV10": [0.0, 0.0, 0.0], "optB88-vdW": [0.0, 0.0, 0.0], "RPBE": [0.0, 0.0, 0.0], "range": [0.0, 0.0, 0.0], "range_without_RPBE": [0.0, 0.0, 0.0]}}}, "in_rev-vdW-DF2": {"apart": {"AlCl3*": "Al to 4 Al and 1 Ru; Cl to 1 Al (×3)", "AlCl2*": "Al to 4 Al and 1 Ru; Cl to 1 Al", "Cl*": "Cl to 1 Al"}, "along_the_path": {"before": {"eV_against_the_top_on_the_structures_mesh": -0.58, "parting_Al1–Cl4_Å": 2.3, "bonded": "Al to 4 Al and 1 Ru; Cl to 1 Al (×3)"}, "top": {"eV_against_the_top_on_the_structures_mesh": 0.0, "parting_Al1–Cl4_Å": 3.56, "bonded": "Al to 4 Al and 1 Ru; Cl to 1 Al (×2); Cl to 2 Al"}, "after": {"eV_against_the_top_on_the_structures_mesh": 0.0, "parting_Al1–Cl4_Å": 3.56, "bonded": "Al to 4 Al and 1 Ru; Cl to 1 Al (×2); Cl to 2 Al"}}, "at_the_top": {"bonds_to_the_slab_Å": {"Al1–Ru(s)": [2.38], "Al1–Al(s)": [2.78, 2.81, 2.82, 2.84], "Cl2–Al(s)": [2.82], "Cl3–Al(s)": [2.75], "Cl4–Al(s)": [2.48, 2.49]}, "own_bonds_Å": {"Al1–Cl2": 2.18, "Al1–Cl3": 2.19}, "bader_charge_e": -0.58, "bader_charges_e": {"Al1": 1.96, "Cl2": -0.84, "Cl3": -0.84, "Cl4": -0.86}, "work_function_eV": {"clean": 3.36, "with_it": 4.18}, "d_band_centre_of_the_bonded_atoms_when_clean_eV": -1.24, "largest_move_of_a_slab_atom_Å": 0.57, "wavenumbers_cm-1": "29 45 61 73 102 110 144 169 209 222 446 475", "structure_Å": "Al1 0.00 0.00 1.69; Cl2 0.35 -1.77 2.91; Cl3 -0.21 1.86 2.82; Cl4 -3.51 0.33 2.19; Ru(s) -0.04 -0.03 -0.69; Al(s) -2.34 -0.45 0.13; Al(s) 0.43 -2.30 0.13; Al(s) -0.49 2.24 0.11; Al(s) 2.24 0.42 0.03; Al(s) -4.52 1.18 0.09"}}, "run_times": ["a search for a fragment's poses with the learned potential PET-MAD (88 atoms): 437 s on 16 vCPUs (AMD EPYC).", "a search for a step's saddles with the learned potential PET-MAD (88 atoms): 785 s on 16 vCPUs (AMD EPYC).", "rev-vdW-DF2 search for a saddle and its ends in our DFT code, with the learned potential PET-MAD choosing the steps, 2 runs (88 atoms): 522 to 879 s each on 16 vCPUs (AMD EPYC).", "rev-vdW-DF2 relaxation of a slab in our DFT code (84 atoms): 28 s on 16 vCPUs (AMD EPYC).", "rev-vdW-DF2 single point on a slab in our DFT code, with a search for lower electronic states, 3 runs (84 to 88 atoms): 16 to 340 s each on 16 vCPUs (AMD EPYC).", "r²SCAN+rVV10 single point on a slab in our DFT code, with a search for lower electronic states, 2 runs (84 to 88 atoms): 105 to 159 s each on 16 vCPUs (AMD EPYC).", "optB88-vdW single point on a slab in our DFT code, with a search for lower electronic states, 2 runs (84 to 88 atoms): 30 to 58 s each on 16 vCPUs (AMD EPYC).", "RPBE single point on a slab in our DFT code, with a search for lower electronic states, 2 runs (84 to 88 atoms): 25 to 38 s each on 16 vCPUs (AMD EPYC, Intel Xeon).", "searches for saddles and their ends with a learned potential, and not DFT (88 atoms): 19 s on one shared H100.", "rev-vdW-DF2 force constants of an adsorbate by finite differences in our DFT code (88 atoms): 505 s on 16 vCPUs (AMD EPYC)."]}